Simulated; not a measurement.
{"formula": "Rb2Sb2Te3S", "space_group": "P1", "property": "Bader charges", "method": {"name": "r²SCAN+rVV10, with Bader's analysis of the density", "program": "our DFT code", "known_error": "In our tests on over 100 crystals, our DFT code's and VASP's mean charges of an element differed by 0.01 e in the median, and by about 0.3 e at most, in perchlorates, where our DFT code's match a calculation with all the electrons."}, "notes": ["Sites are numbered by element in the order of the structure's list, and are given only where an element's atoms differ by 0.05 e or more.", "A Bader charge is not an oxidation state: in a salt it's usually smaller, and in an alloy it also counts how the atoms share the space.", "Our own script averages the atoms' charges, and gives any maximum of the density on a bond between two like atoms of a non-metal or metalloid to those atoms.", "The values leave out spin–orbit coupling.", "The remaining notes are on the crystal's structure and ground state.", "The gap in r²SCAN+rVV10 is typically 20 to 30% too narrow, by our tests.", "With spin–orbit coupling a gap in r²SCAN+rVV10 is usually too narrow, so it needn't be nearer the real one than the gap without."], "caution": "The crystal's structure or ground state is in some doubt; see the notes after the results.", "values": {"mean_charges_e": {"Rb": 0.8, "Sb": 0.69, "Te": -0.66, "S": -1.0}, "charges_of_unlike_sites_e": {"Sb1": 0.77, "Sb2": 0.6}, "mean_basin_volumes_Å3": {"Rb": 30.3, "Sb": 31.1, "Te": 49.9, "S": 35.4}}, "structure": {"cell": {"a": 6.523, "b": 6.91, "c": 7.511, "alpha": 105.6, "beta": 100.64, "gamma": 98.82}, "sites": [["Rb", "1a", 0, 0, 0], ["Rb", "1a", 0.3532, 0.7246, 0.5734], ["Sb", "1a", 0.5572, 0.4106, 0.922], ["Sb", "1a", 0.7291, 0.255, 0.3995], ["Te", "1a", 0.3295, 0.1949, 0.4815], ["Te", "1a", 0.7887, 0.6414, 0.3378], ["Te", "1a", 0.9509, 0.4365, 0.81], ["S", "1a", 0.5123, 0.0899, -0.01]], "relaxed_in": "r²SCAN+rVV10", "starting_structure": "a calculated one from the Open Quantum Materials Database"}, "ground_state": {"method": "r²SCAN+rVV10", "program": "our DFT code", "energy_above_hull_meV_per_atom": 33, "magnetic_order": "none"}, "notes_on_the_results": {"notes": ["The remaining notes are on the crystal's structure and ground state.", "The crystal's relaxation moved far from the starting structure."]}, "run_times": {"this_property": ["Our DFT code, r²SCAN+rVV10 single point with Bader charges (8 atoms, 140 k-points): 23 s on 16 vCPUs (Intel Xeon)."]}}